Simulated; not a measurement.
{"formula": "BaCu4S3", "space_group": "Cmcm", "property": "Bader charges", "method": {"name": "r²SCAN, with Bader's analysis of the density", "program": "our DFT code", "known_error": "In our tests on over 100 crystals, our DFT code's and VASP's mean charges of an element differed by 0.01 e in the median, and by about 0.3 e at most, in perchlorates, where our DFT code's match a calculation with all the electrons."}, "notes": ["A Bader charge is not an oxidation state: in a salt it's usually smaller, and in an alloy it also counts how the atoms share the space.", "Our own script averages the atoms' charges, and gives any maximum of the density on a bond between two like atoms of a non-metal or metalloid to those atoms.", "The remaining notes are on the crystal's structure and ground state.", "r²SCAN puts Cu's and Ag's filled d levels too high, so such a compound's gap is typically 0.6 to 1.1 eV too narrow, and can close."], "structure": {"cell": {"a": 3.93, "b": 14.476, "c": 10.099}, "sites": [["Ba", "4c", 0, 0.2544, 0.25], ["Cu", "8f", 0, 0.092, 0.5218], ["Cu", "8f", 0, 0.5026, 0.1267], ["S", "4c", 0, 0.9422, 0.25], ["S", "8f", 0, 0.3504, 0.5513]], "relaxed_in": "r²SCAN", "starting_structure": "a measured one from the Crystallography Open Database"}, "values": {"mean_charges_e": {"Ba": 1.46, "Cu": 0.4, "S": -1.02}, "mean_basin_volumes_Å3": {"Ba": 25.4, "Cu": 12.4, "S": 22.9}}, "ground_state": {"method": "r²SCAN", "program": "our DFT code", "energy_above_hull_meV_per_atom": 9, "magnetic_order": "none"}, "run_times": {"this_property": ["Our DFT code, r²SCAN single point with Bader charges (16 atoms, 144 k-points): 19 s on 4 vCPUs (AMD EPYC)."]}}